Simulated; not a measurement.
{"formula": "Pd5PtSn2", "space_group": "Pbam", "property": "plasma frequency and Fermi velocity", "method": {"name": "r²SCAN", "program": "The DFT code and BoltzTraP2 26.3.1", "known_error": "In our tests on 28 metals, its plasma frequencies missed the measured ones by 13% in the median and were mostly too high, most of all in the magnets Fe and FeSn, at 1.7 and 2.6 times the measured."}, "notes": ["BoltzTraP2 interpolated the bands from 2448 irreducible k-points. The sums over the Fermi surface are at 300 K, without spin–orbit coupling. The plasma frequency is Drude's, unscreened. All electrons are taken to have one mean free path λ, which isn't calculated. Correlations that make electrons heavier are left out."], "structure": {"cell": {"a": 5.667, "b": 11.337, "c": 4.001}, "sites": [["Pd", "2a", 0, 0, 0], ["Pd", "4g", 0.0037, 0.2504, 0], ["Pd", "4h", 0.2466, 0.8741, 0.5], ["Pt", "2c", 0, 0.5, 0], ["Sn", "4h", 0.248, 0.6246, 0.5]], "relaxed_in": "r²SCAN", "starting_structure": "a calculated one from the Alexandria database"}, "values": {"plasma_frequency_eV": 1.54, "rms_fermi_velocity_1e5_m_per_s": 2.58, "resistivity_times_mean_free_path_1e-16_ohm_m2": 65.6, "lowest_plasma_frequency_eV": 1.43, "highest_plasma_frequency_eV": 1.61, "resistivity_times_mean_free_path_along_best_axis_1e-16_ohm_m2": 59.9, "resistivity_times_mean_free_path_along_worst_axis_1e-16_ohm_m2": 76.1}, "ground_state": {"method": "r²SCAN", "program": "dft", "energy_above_hull_meV_per_atom": 0, "magnetic_order": "none"}, "notes_on_the_results": {"notes": ["The plasma frequency is 1.61 eV along b, 1.56 along a and 1.43 along c, with a root mean square of 1.54. On their own k-mesh, these sums have 0.22 states per eV and atom at the Fermi level.", "The resistivity times λ is 59.9 × 10⁻¹⁶ Ω m² along b, 63.0 along a and 76.1 along c, with a harmonic mean of 65.6."]}, "run_times": {"this_property": ["r²SCAN single point with band energies, 13 runs (16 atoms, 180 k-points): from 24 s (bands at 462 k-points) to 86 s (bands at 320 k-points) on 16 vCPUs, summing to 9.1 min.", "BoltzTraP2, band interpolation and Boltzmann transport, 5 runs (16 atoms): from 3 s (9 bands, 64 irreducible k-points) to 31 s (10 bands, 2,448 irreducible k-points) on 4 vCPUs (Intel Xeon), summing to 46 s.", "Together these used 2.5 vCPU-hours."]}}